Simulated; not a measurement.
{"formula": "FePS", "space_group": "P2/m", "property": "magnetocrystalline anisotropy and orbital moments", "method": {"name": "r²SCAN with spin–orbit coupling, in the projected form, by second variation, summed by tetrahedra, without the spins' canting", "program": "dft", "known_error": "On 20 ferromagnetic metals in our tests, given their measured structures and orders, it had the measured easy direction for 16 and the anisotropy constant within a factor of two for 10, but another order can reverse its sign. r²SCAN has no unique form for spins that can tilt. On 60 random magnets with small cells, in the DFT code but with smearing, older PAW data and coarser k-meshes, the spin–orbit part in its multicollinear form, which we trust less, differed from the projected form's by a median of 21%, and had the other sign for 6."}, "notes": ["The anisotropy is for 0 K, and includes the dipolar energy. We haven't tested the orbital moments against measurements.", "The remaining notes are on the crystal's structure and ground state.", "r²SCAN can give a metal moments that are too large, or that the real one lacks, and can choose the wrong order."], "caution": "The crystal's structure or ground state is in some doubt; see the notes after the results.", "structure": {"cell": {"a": 4.682, "b": 3.104, "c": 5.534, "beta": 91.26}, "sites": [["Fe", "1a", 0, 0, 0], ["Fe", "1h", 0.5, 0.5, 0.5], ["P", "2m", 0.1813, 0, 0.6271], ["S", "2n", 0.3064, 0.5, 0.1328]], "relaxed_in": "r²SCAN", "starting_structure": "a calculated one from the Open Quantum Materials Database"}, "values": {"anisotropy_constant_MJ_per_m3": 0.012, "anisotropy_energy_meV_per_magnetic_atom": 0.003, "easy_axis": "b", "hard_axis": "[1 0 0.22]", "direction_is_clear_of_the_k_point_error": true, "orbital_moments_μB": {"spins along b": {"Fe1": 0.014, "Fe2": 0.007}, "spins along [−0.29 0 1]": {"Fe1": -0.001, "Fe2": 0.016}}}, "ground_state": {"method": "r²SCAN", "program": "dft", "energy_above_hull_meV_per_atom": 86, "magnetic_order": "ferrimagnetic", "kind_of_order_is_decided_in_this_method": false}, "notes_on_the_results": {"notes": ["In the calculated order, spins are parallel out to 3.10 Å, and opposed in all of the Fe1–Fe2 pairs at 3.91 Å and in all at 3.98 Å. An element's sites are numbered as they come in the structure. The real crystal's pattern can be another.", "Spin–orbit coupling is added to the collinear state by second variation. In r²SCAN the spin moments within atomic spheres are Fe1 0.78, Fe2 −0.83 μB.", "The easiest direction is b. Spins along [−0.29 0 1] cost 0.0030 meV per magnetic atom more, and along [1 0 0.22], the hardest, 0.0217. The barrier between the first two is K = 0.0120 MJ/m³, to within about 0.0013 from the k-points and how they are summed.", "In meV per magnetic atom, the energy along [−0.29 0 1] less that along b is made of −0.0023 from spin–orbit coupling in second variation with smearing, −0.0006 from removing the smearing and +0.0059 from the dipolar fields between the atoms (without a sample's shape). Half the change in each element's spin–orbit energy is Fe −0.0003, P −0.0005, S −0.0011. That splits what two elements cause together equally between them, and would add up to the first part if second order were exact.", "Orbital moments are means over a site's atoms, projected on orthogonalised (Löwdin) atomic orbitals, in second variation, and positive where parallel to the atom's spin.", "The dipolar part is summed over the spin density of the run without spin–orbit coupling. It leaves out each atom's field on itself, taking an atom to be all the points that lie nearest to it. With touching spheres as the atoms, it would be +0.0065 meV per magnetic atom, in place of +0.0059.", "In its projected form, r²SCAN sees the spin density only along the direction that is being tested, so a tilt of the spins away from that direction has no exchange field. Symmetry lets the spins cant when they lie along some of these directions. The projected form leaves out the energy of that canting, which can exceed the whole anisotropy, and reverse its sign.", "The finest k-mesh has 3,920 points. The directions' energies are summed on it by tetrahedra, which have no smearing but converge more slowly with the k-mesh. The density, the spin and orbital moments and the elements' shares have a Gaussian smearing of 0.1 eV. The PAW data and the cutoff, of 561 eV, are the defaults of the DFT code.", "The remaining notes are on the crystal's structure and ground state.", "The crystal lies 86 meV per atom above another structure of this formula, one from our own calculations in space group P2_1/c.", "Another structure of this formula, one from the Materials Project in space group P2_1/c, lies 49 meV per atom below the crystal."]}, "run_times": {"this_property": ["r²SCAN single point (6 atoms, 490 k-points, spin-polarised): 41 s on 4 vCPUs (Intel Xeon).", "NumPy and SciPy, dipolar sum over the spin density: 5 s on 4 vCPUs (Intel Xeon).", "r²SCAN single point with force-theorem magnetic anisotropy, continued from the converged state (6 atoms, 490 k-points, 3,920-point k-mesh for the non-self-consistent bands, spin-polarised): 7.7 min on 4 vCPUs (Intel Xeon).", "Together these used 34 vCPU-minutes."]}}